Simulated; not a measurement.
{"material": "amorphous Hf₀.₆Sc₀.₄O₁.₈ on Ge", "family": "amorphous insulators on silicon, germanium and other cubic channels", "design": {"channel": "Ge", "host": "Hf", "guest": "Sc", "share": 0.4, "nitrogen": 0}, "what": "one cell of amorphous Hf₀.₆Sc₀.₄O₁.₈", "formula": "Hf21Sc14O63", "method": "Quenched from the melt with the learned potential PET-MAD, which also gave the vibrations, and relaxed with its cell in r²SCAN (our DFT code). The gap with vibrations is from one snapshot, so its difference from the gap at rest is noisy. A gap is at Γ. It passes over one filled level for every 20 anions, and up to as many empty ones that are spread over fewer than ten atoms. The optical permittivity is from r²SCAN in VASP.", "check_against_measurements": {"summary": "This method failed its check, against internal photoemission from one group on 12 channels and photoemission from seven groups on silicon. Between channels, a change in the insulator's conduction edge over the channel's valence edge was 0.68 eV off (root mean square), where 0.5 was allowed and predicting no change gives 0.70. A change of insulator was 0.69 eV off for electrons, against 0.64, and 0.87 for holes, against 0.92. Without silica, both were about twice as far off as predicting no change. Against internal photoemission, the conduction edges of insulators other than silica lay 0.5 eV too low on silicon, on average, and 0.5 eV too high on germanium. Barriers for holes were 0.7 eV too high on average, and Al₂O₃'s and HfO₂'s on silicon 0.9 to 2.3 eV too high. Nine of the alloy channels weren't compared, SiGe among them. The channel's gap, which the barrier for electrons subtracts, is unchecked, as are the density, the permittivity and the bonds.", "properties": {}}, "caveats": ["By our own rule, a cell is partly crystallised if its cations' strongest Bragg peak is over half a perfect crystal's. Glassy ones have 0.15 to 0.4 of it, and some lie between.", "The hybrid's gaps of these glasses can miss those of real films by about 2 eV either way. Silica's is 9.9 eV against a measured 8.9 (Afanas'ev and Stesmans, 2000)."], "quench_ps": 14.7, "partly_crystallised": false, "density_g_cm3": 7.236, "optical_permittivity_zz": 4.148, "gap_ev": {"r2scan": 4.448, "hse06": 5.625, "dielectric_dependent_pbe0": 6.305, "dielectric_dependent_pbe0_with_vibrations": 6.138}, "cations": {"Hf": {"anions_around": 6.286, "median_bond_angstrom": 2.098}, "Sc": {"anions_around": 6.0, "median_bond_angstrom": 2.12}}, "largest_force_left_ev_angstrom": 0.036, "structure_from_learned_potential": {"lattice_angstrom": [[10.714, 0.0, 0.0], [0.0, 10.714, 0.0], [0.0, 0.0, 10.714]], "sites_fractional": [["Hf", 0.0729, 0.889, 0.7619], ["O", 0.7218, 0.1785, 0.3725], ["O", 0.8982, 0.8831, 0.1877], ["O", 0.5414, 0.5355, 0.9989], ["Hf", 0.0209, 0.0585, 0.0413], ["Sc", 0.0488, 0.2297, 0.7915], ["Sc", 0.9936, 0.4899, 0.3951], ["Hf", 0.7729, 0.0964, 0.7444], ["O", 0.228, 0.8044, 0.8396], ["O", 0.6706, 0.2259, 0.8443], ["O", 0.5067, 0.2512, 0.3032], ["Hf", 0.3593, 0.931, 0.9171], ["O", 0.9147, 0.189, 0.6587], ["O", 0.6411, 0.6976, 0.4998], ["O", 0.2728, 0.2857, 0.2865], ["Sc", 0.2574, 0.654, 0.3872], ["Hf", 0.7473, 0.8437, 0.5666], ["O", 0.788, 0.7134, 0.7013], ["Hf", 0.3989, 0.4584, 0.9076], ["Sc", 0.4881, 0.6063, 0.602], ["O", 0.3441, 0.3267, 0.0416], ["O", 0.7145, 0.7326, 0.9873], ["O", 0.8875, 0.929, 0.7028], ["O", 0.2188, 0.9892, 0.0233], ["Sc", 0.058, 0.9408, 0.4579], ["Hf", 0.7356, 0.5437, 0.0213], ["O", 0.3821, 0.0043, 0.2416], ["O", 0.6492, 0.9466, 0.4038], ["Sc", 0.668, 0.3743, 0.73], ["Hf", 0.2229, 0.4372, 0.1632], ["Hf", 0.2304, 0.8986, 0.1923], ["O", 0.562, 0.4619, 0.4646], ["O", 0.122, 0.5686, 0.2816], ["O", 0.1281, 0.7565, 0.0912], ["Hf", 0.8451, 0.2628, 0.4968], ["Hf", 0.4075, 0.3695, 0.4151], ["O", 0.4427, 0.7962, 0.0171], ["Hf", 0.7101, 0.5615, 0.3908], ["O", 0.0512, 0.347, 0.2211], ["O", 0.466, 0.7373, 0.7198], ["Hf", 0.1036, 0.2029, 0.3405], ["O", 0.6553, 0.9875, 0.6407], ["O", 0.3947, 0.7355, 0.4837], ["O", 0.3439, 0.7557, 0.2513], ["O", 0.4758, 0.0489, 0.0059], ["Sc", 0.6118, 0.8808, 0.058], ["Sc", 0.1739, 0.457, 0.6572], ["O", 0.7968, 0.4504, 0.5894], ["O", 0.7182, 0.978, 0.9093], ["O", 0.8173, 0.4009, 0.3562], ["O", 0.9429, 0.1117, 0.4], ["O", 0.2589, 0.5394, 0.808], ["Sc", 0.3552, 0.8477, 0.6317], ["O", 0.1801, 0.0939, 0.4777], ["Sc", 0.6762, 0.3201, 0.2407], ["Hf", 0.4258, 0.1743, 0.1429], ["O", 0.0189, 0.4186, 0.7704], ["O", 0.9816, 0.9124, 0.9317], ["O", 0.898, 0.5947, 0.0992], ["O", 0.0367, 0.3258, 0.4746], ["O", 0.7761, 0.4915, 0.8452], ["O", 0.3128, 0.5764, 0.0428], ["O", 0.0926, 0.2213, 0.985], ["O", 0.8922, 0.1509, 0.9015], ["O", 0.3753, 0.0061, 0.7468], ["Hf", 0.7271, 0.1502, 0.0149], ["O", 0.6383, 0.5261, 0.2185], ["Hf", 0.2889, 0.1251, 0.6265], ["Hf", 0.4697, 0.6412, 0.15], ["O", 0.2208, 0.2818, 0.7029], ["Hf", 0.8039, 0.0097, 0.2974], ["O", 0.5021, 0.4544, 0.7466], ["Hf", 0.9783, 0.7199, 0.2113], ["O", 0.8788, 0.8877, 0.4448], ["O", 0.8789, 0.6413, 0.3584], ["O", 0.3711, 0.5158, 0.2727], ["Sc", 0.5742, 0.104, 0.4994], ["O", 0.1541, 0.8529, 0.5938], ["O", 0.1093, 0.0485, 0.2241], ["Sc", 0.4791, 0.869, 0.3576], ["O", 0.5831, 0.7746, 0.2199], ["O", 0.6733, 0.0258, 0.158], ["O", 0.1236, 0.8152, 0.3355], ["O", 0.1029, 0.4806, 0.0199], ["O", 0.4215, 0.2332, 0.5446], ["O", 0.5845, 0.2521, 0.0885], ["O", 0.6876, 0.2231, 0.6063], ["Hf", 0.9049, 0.558, 0.707], ["O", 0.4192, 0.9845, 0.5095], ["O", 0.3057, 0.5015, 0.5194], ["Hf", 0.1526, 0.6458, 0.936], ["O", 0.1331, 0.0612, 0.7508], ["O", 0.0022, 0.6911, 0.8237], ["Sc", 0.9707, 0.3511, 0.0543], ["O", 0.7845, 0.358, 0.0735], ["O", 0.041, 0.5678, 0.5666], ["Sc", 0.8247, 0.8182, 0.8652], ["O", 0.8804, 0.1393, 0.1429]]}, "structure_after_r2scan": {"lattice_angstrom": [[10.841, 0.125, 0.178], [0.125, 10.632, 0.265], [0.178, 0.265, 10.733]], "sites_fractional": [["Hf", 0.0705, 0.8886, 0.7596], ["O", 0.7186, 0.1767, 0.3702], ["O", 0.8972, 0.876, 0.1958], ["O", 0.5417, 0.5437, 0.9881], ["Hf", 0.0258, 0.0575, 0.0379], ["Sc", 0.0437, 0.2227, 0.7757], ["Sc", 0.9675, 0.5055, 0.4288], ["Hf", 0.7729, 0.0936, 0.7441], ["O", 0.2377, 0.8133, 0.8348], ["O", 0.6797, 0.2273, 0.8452], ["O", 0.5036, 0.259, 0.2981], ["Hf", 0.3634, 0.9412, 0.9147], ["O", 0.911, 0.1866, 0.6511], ["O", 0.6424, 0.6943, 0.5121], ["O", 0.2614, 0.3018, 0.3141], ["Sc", 0.2529, 0.6521, 0.3888], ["Hf", 0.7431, 0.8373, 0.5752], ["O", 0.794, 0.7133, 0.7156], ["Hf", 0.4076, 0.4592, 0.9116], ["Sc", 0.485, 0.6014, 0.5984], ["O", 0.3476, 0.3257, 0.0524], ["O", 0.7042, 0.7352, 0.9926], ["O", 0.8884, 0.9284, 0.7129], ["O", 0.2213, 0.9901, 0.0198], ["Sc", 0.0565, 0.9359, 0.4523], ["Hf", 0.7323, 0.541, 0.0218], ["O", 0.3837, 0.0039, 0.2385], ["O", 0.6458, 0.9419, 0.4091], ["Sc", 0.6763, 0.3748, 0.7259], ["Hf", 0.2162, 0.4403, 0.1714], ["Hf", 0.2337, 0.898, 0.1918], ["O", 0.5554, 0.4789, 0.4499], ["O", 0.1077, 0.5582, 0.2946], ["O", 0.1375, 0.7571, 0.0949], ["Hf", 0.8395, 0.2607, 0.4866], ["Hf", 0.4064, 0.3737, 0.4159], ["O", 0.4454, 0.8044, 0.0262], ["Hf", 0.687, 0.5945, 0.3597], ["O", 0.067, 0.3203, 0.1828], ["O", 0.4635, 0.7289, 0.7191], ["Hf", 0.099, 0.2027, 0.3321], ["O", 0.6569, 0.9862, 0.6468], ["O", 0.3848, 0.7359, 0.4875], ["O", 0.349, 0.7568, 0.2549], ["O", 0.4793, 0.0541, 0.9981], ["Sc", 0.6118, 0.8885, 0.0568], ["Sc", 0.1815, 0.4643, 0.6696], ["O", 0.8235, 0.4456, 0.6005], ["O", 0.7232, 0.9779, 0.9173], ["O", 0.7947, 0.4165, 0.3621], ["O", 0.9384, 0.1083, 0.3954], ["O", 0.2658, 0.5377, 0.8138], ["Sc", 0.3487, 0.8422, 0.6401], ["O", 0.1767, 0.086, 0.4695], ["Sc", 0.6787, 0.3251, 0.2413], ["Hf", 0.4412, 0.1744, 0.1412], ["O", 0.0209, 0.4161, 0.7992], ["O", 0.9885, 0.9085, 0.9379], ["O", 0.8903, 0.6108, 0.0875], ["O", 0.0178, 0.3265, 0.4491], ["O", 0.7737, 0.487, 0.8484], ["O", 0.3168, 0.5781, 0.0429], ["O", 0.0953, 0.2153, 0.9616], ["O", 0.8962, 0.1448, 0.8959], ["O", 0.3768, 0.0101, 0.7403], ["Hf", 0.7376, 0.1513, 0.0168], ["O", 0.6287, 0.5155, 0.1973], ["Hf", 0.2842, 0.1212, 0.6113], ["Hf", 0.4664, 0.6384, 0.1465], ["O", 0.2039, 0.2816, 0.6721], ["Hf", 0.803, 0.0048, 0.2999], ["O", 0.5064, 0.4492, 0.746], ["Hf", 0.9801, 0.7113, 0.2046], ["O", 0.8765, 0.8851, 0.4551], ["O", 0.8653, 0.651, 0.3533], ["O", 0.3633, 0.5197, 0.273], ["Sc", 0.5744, 0.1014, 0.5053], ["O", 0.1503, 0.8492, 0.5939], ["O", 0.1086, 0.0429, 0.2231], ["Sc", 0.4749, 0.869, 0.3652], ["O", 0.5891, 0.7425, 0.2502], ["O", 0.666, 0.0234, 0.163], ["O", 0.1265, 0.8074, 0.337], ["O", 0.1052, 0.4984, 0.0267], ["O", 0.4249, 0.231, 0.545], ["O", 0.596, 0.257, 0.0846], ["O", 0.6847, 0.2253, 0.6047], ["Hf", 0.9075, 0.5558, 0.7222], ["O", 0.4174, 0.9835, 0.5092], ["O", 0.3074, 0.5035, 0.5262], ["Hf", 0.1657, 0.6566, 0.937], ["O", 0.1365, 0.0581, 0.7425], ["O", 0.0123, 0.6921, 0.8269], ["Sc", 0.9866, 0.362, 0.0171], ["O", 0.8019, 0.3588, 0.0764], ["O", 0.0455, 0.5692, 0.5806], ["Sc", 0.8337, 0.8149, 0.8797], ["O", 0.8786, 0.1232, 0.1414]]}, "run_times": ["r²SCAN and HSE06 on the channel's crystal in our DFT code (8 atoms): 44 s on 16 vCPUs (Intel Xeon).", "melt, quench and vibrations of the glass with PET-MAD, 6 runs (98 atoms): 1,134 to 1,281 s each on 4 vCPUs (Intel Xeon).", "r²SCAN relaxation of the glass in our DFT code, 6 runs (98 atoms): 154 to 332 s each on 16 vCPUs (AMD EPYC, Intel Xeon).", "levels of the glass in our DFT code, once with HSE06 and twice with dielectric-dependent PBE0, 6 runs (98 atoms): 350 to 711 s each on 16 vCPUs (AMD EPYC, Intel Xeon).", "melt and quench of the insulator on the channel with PET-MAD, 10 runs (230 atoms): 973 to 1,618 s each on 16 vCPUs (AMD EPYC).", "r²SCAN relaxation of the stack in our DFT code, 10 runs (230 atoms): 414 to 896 s each on 16 vCPUs (AMD EPYC, Intel Xeon)."]}